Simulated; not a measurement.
{"formula": "BaSrHgSb2", "space_group": "Cmc2_1", "property": "relaxed structure and formation energy", "method": {"name": "r²SCAN+rVV10", "program": "our DFT code"}, "notes": ["A learned potential took the relaxation's first steps, and DFT finished it. No distortion of lower symmetry was looked for, except any that an order of spins or orbitals brings, so the crystal may be unstable against one.", "The values with spin–orbit coupling rest on a further run, with no atom moved. All the others leave it out. In our tests on six compounds, our DFT code and VASP differed by 0.01 eV per atom on average in the coupling's effect on the formation energy.", "The hull is built from a list of measured and predicted phases of these elements, in the same method. Most of those were relaxed by a learned potential and then loosely by DFT, which in a few left the potential's cell as it was.", "A label such as Sb1 counts that element's sites, in the structure's order.", "Our list of phases has no other structure of this formula, so none was compared.", "Its two gaps alone don't show whether spin–orbit coupling has inverted the bands.", "With spin–orbit coupling a gap in r²SCAN+rVV10 is usually too narrow, unless the bands are inverted, so it needn't be nearer the real one than the gap without."], "caution": "Some of these results are doubtful; see the notes after them.", "structure": {"cell": {"a": 4.825, "b": 18.552, "c": 7.754}, "sites": [["Ba", "4a", 0, 0.2022, 0], ["Sr", "4a", 0, 0.0205, 0.3135], ["Hg", "4a", 0, 0.4066, 0.1539], ["Sb", "4a", 0, 0.1668, 0.5479], ["Sb", "4a", 0, 0.436, 0.5331]], "relaxed_in": "r²SCAN+rVV10", "before_relaxation": {"source": "a calculated one, made by putting other elements into a structure from the Materials Project or the Crystallography Open Database and relaxing it with the learned potential PET-OMat", "space_group": "Cmc2_1", "cell": {"a": 4.885, "b": 18.737, "c": 7.908}, "sites": [["Ba", "4a", 0, 0.2016, 0], ["Sr", "4a", 0, 0.0218, 0.319], ["Hg", "4a", 0, 0.406, 0.1641], ["Sb", "4a", 0, 0.1673, 0.5553], ["Sb", "4a", 0, 0.4363, 0.5385]]}}, "values": {"formation_energy_eV_per_atom": -1.018, "energy_above_hull_meV_per_atom": 0, "cohesive_energy_eV_per_atom": 3.12, "band_gap_eV": 0.36, "gap_is_direct": true, "least_direct_gap_eV": 0.36, "density_g_per_cm3": 6.4, "volume_Å3_per_atom": 34.7, "magnetic_order": "none", "formation_energy_with_spin_orbit_eV_per_atom": -1.033, "band_gap_with_spin_orbit_eV": 0.23, "least_direct_gap_with_spin_orbit_eV": 0.23, "dimensions_of_bonding": 3, "is_polar": true, "nearest_neighbours_Å": {"Hg–Sb": 2.89, "Sr–Sb": 3.27, "Ba–Sb": 3.44}, "neighbours": {"Ba": "6 Sb (5 at 3.44 to 3.57 and 1 at 4.30 Å), 3 Hg (1 at 3.98 and 2 at 4.13 Å) and 1 Sr at 4.16 Å", "Sr": "5 Sb (1 at 3.27, 2 at 3.34 and 2 at 3.35 Å), 4 Hg (2 at 3.44 and 2 at 3.82 Å), 2 Sr at 3.95 Å and 1 Ba at 4.16 Å [1 more Sb at 4.04 Å]", "Hg": "4 Sb (2 at 2.89, 1 at 2.99 and 1 at 3.07 Å), 4 Sr (2 at 3.44 and 2 at 3.82 Å) and 1 Ba at 3.98 Å", "Sb1": "2 Hg at 2.89 Å (113° apart), 1 Sr at 3.27 Å and 4 Ba (2 at 3.44, 1 at 3.57 and 1 at 4.30 Å) [1 more Sr at 4.04 Å]", "Sb2": "2 Hg at 2.99 and 3.07 Å, 4 Sr (2 at 3.34 and 2 at 3.35 Å) and 2 Ba at 3.53 Å"}, "lowest_mixture_of_other_formulas": [{"formula": "Ba2HgSb2", "space_group": "Pbcm", "share_of_atoms": 0.5, "formation_energy_eV_per_atom": -1.042, "structure_is_by_analogy": true}, {"formula": "Sr2HgSb2", "space_group": "Pbcm", "share_of_atoms": 0.5, "formation_energy_eV_per_atom": -0.97, "structure_is_from": "Alexandria"}], "energy_above_that_mixture_meV_per_atom": -12}, "notes_on_the_results": {"notes": ["With a gap as narrow as this crystal's, r²SCAN+rVV10 can put the wrong valley lowest, as it does in Ge.", "The formation energy is relative to bcc Ba, fcc Sr (ferromagnetic in r²SCAN+rVV10, unlike the real metal; the moments lower that metal by about 8 meV per Sr atom), solid Hg and rhombohedral Sb.", "The relaxed crystal is itself among the listed phases, one built by analogy with a form of BaSrMgSb₂.", "No moments survive from a start with parallel spins.", "The band gap is direct, at Γ.", "In r²SCAN+rVV10, a gap as narrow as this crystal's is often half the real one, or less."], "on_the_method": {"known_error": "On compounds with a large volume per atom in our tests, it missed measured formation enthalpies by 0.06 eV per atom and volumes by 1.7% on average. Its competing phases and elements may have used any of our builds. Put on one zero, their energies agreed within 0.13 meV per atom in nine of ten, but about one magnetic run in fifty ended in another state."}}, "run_times": {"relaxation_and_ground_state": ["The learned potential PET-MAD, first guess at the structure, which DFT may not use (10 atoms): 14 s on 4 vCPUs (Intel Xeon).", "Our DFT code, r²SCAN+rVV10 single point, 6 runs (10 atoms): from 15 s (40 k-points, light settings) to 43 s (160 k-points) on 4 vCPUs (Intel Xeon), summing to 2.9 min.", "Our DFT code, r²SCAN+rVV10 relaxation (10 atoms, 48 k-points, 8 steps): 31 s on 16 vCPUs (Intel Xeon).", "Our DFT code, r²SCAN+rVV10 single point with band energies (10 atoms, 80 k-points, bands at 102 k-points): 21 s on 16 vCPUs (Intel Xeon).", "Our DFT code, r²SCAN+rVV10 single point with band energies, 2 runs (10 atoms, 80 k-points): 26 s (bands at 7 k-points) and 35 s (bands at 21 k-points) on 4 vCPUs (Intel Xeon).", "Our DFT code, r²SCAN+rVV10+SOC single point with band energies, 2 runs (10 atoms, 40 k-points): 30 s (with a search for the band edges over many further k-points) and 43 s (bands at 10 k-points) on 16 vCPUs (Intel Xeon).", "Together these used 50 vCPU-minutes."]}}